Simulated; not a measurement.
{"formula": "IrSbS", "space_group": "P2_1/c", "property": "band gap", "method": {"name": "HSE06, without phonons or spin–orbit coupling, but for the values that name the coupling", "program": "dft", "known_error": "In our tests on nine compounds of Pd, Pt or Ir without moments, none an oxide, fluoride or chloride, HSE06 missed the measured gap by 0.3 eV on average, either way."}, "notes": ["In our tests on eight semiconductors of Ru or Ir, HSE06's gaps were 0.3 eV wider than measured on average, and r²SCAN's were the nearer in six.", "HSE06's band edges were sought on its k-mesh, at points where the ground state's bands lie at or near their edges, and where its own levels pointed to a narrower gap. So a place that symmetry doesn't fix is usually taken from those bands, and is only rough.", "The change that spin–orbit coupling makes to the gap is from HSE06 made self-consistent with it.", "Coordinates of k are in the reciprocal axes of the conventional cell."], "structure": {"cell": {"a": 6.26, "b": 6.072, "c": 6.267, "beta": 103.6}, "sites": [["Ir", "4e", 0.234, 0.0116, 0.2424], ["Sb", "4e", 0.3511, 0.6238, 0.1456], ["S", "4e", 0.1424, 0.1233, 0.8525]], "relaxed_in": "r²SCAN", "starting_structure": "a calculated one from the Alexandria database"}, "values": {"band_gap_eV": 1.36, "gap_type": "indirect", "valence_top_at": "near k = (0.36, 0, −0.4)", "conduction_bottom_at": "zone-boundary point k = (0.5, 0.5, −0.5)", "least_direct_gap_eV": 1.83, "least_direct_gap_at": "zone-boundary point k = (0.5, 0.5, −0.5)", "band_gap_with_spin_orbit_eV": 1.34, "least_direct_gap_with_spin_orbit_eV": 1.75}, "ground_state": {"method": "r²SCAN", "program": "dft", "energy_above_hull_meV_per_atom": 25, "band_gap_eV": 0.84, "band_gap_with_spin_orbit_eV": 0.84, "magnetic_order": "none"}, "notes_on_the_results": {"notes": ["The remaining notes are on the crystal's structure and ground state.", "The crystal lies 25 meV per atom above another structure of this formula, one from the Materials Project in space group P2_13."]}, "run_times": {"this_property": ["HSE06 single point with band energies, 2 runs (12 atoms): 11 s (3×3×3 k-mesh, bands at 2 k-points) and 25 s (72 k-points, bands at 4 k-points) on 16 vCPUs (AMD EPYC).", "HSE06+SOC single point with band energies (12 atoms, 3×3×3 k-mesh, bands at 2 k-points): 1.8 min on 32 vCPUs (Intel Xeon).", "Together these used 68 vCPU-minutes."]}}